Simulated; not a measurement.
{"formula": "Li4Ho3YS8", "space_group": "R-3m", "property": "orbital make-up of the electronic states", "method": {"name": "r²SCAN, with Löwdin's projections of the states", "program": "our DFT code", "known_error": "In our tests on 61 crystals, our DFT code and VASP agreed within 0.05 eV on a centre and 1 point on a share nine times in ten, but another choice of orbitals often changes a share by 10 to 60% of itself, and typically moves a centre by 0.1 eV, or by 0.3 for an early metal's d and 0.7 for a metal's p."}, "notes": ["Our DFT code projects the states on free atoms' orbitals, made orthogonal by Löwdin's method, and our own script averages over energy, so counts and shares are approximate.", "A shell's centre is the mean energy of the middle 80% of its filled states, over all its element's atoms, and its marks are the means around their 10% and 90% points. Its count includes its share of the bonds, so a formally empty shell has one too.", "Energies are from the valence-band top, and states are counted down to −17 eV. A shell may have gaps between its marks, so its centre is a mean and needn't be a level. Weight in a distant band can pull a mark far out, and the centre too.", "The shares of the highest filled and the lowest empty state are means over any states that are degenerate with them. Those within 0.3 eV can differ, since a flatter band nearby can outweigh that state.", "The rest of the states lies in shells that aren't named, such as most elements' outer s, or in no orbital, as between the atoms. Most metals' empty p shells aren't projected on, so their neighbours' counts and shares take in part of that weight.", "The d shells of Ho and Y are wide enough to take in part of the neighbours' states, so their weight in the filled states can be too high.", "The remaining notes are on the crystal's structure and ground state.", "Ho is calculated as trivalent, with its 4f electrons held in the core, so their moment and levels are left out. Its PAW file is pslibrary's, regenerated with an added f projector that was set by agreement with VASP.", "The gap in r²SCAN is usually too narrow, but the 4f levels that are left out, above all Pr's and Tb's, can really lie inside a wide gap, and make the real one narrower still."], "structure": {"cell": {"a": 7.779, "c": 18.497}, "sites": [["Li", "3a", 0, 0, 0], ["Li", "9e", 0.5, 0, 0], ["Ho", "9d", 0.5, 0, 0.5], ["Y", "3b", 0, 0, 0.5], ["S", "6c", 0, 0, 0.2494], ["S", "18h", 0.166, 0.834, 0.0837]], "relaxed_in": "r²SCAN", "starting_structure": "a calculated one from the Alexandria database"}, "values": {"filled_shells": {"Ho 5d": {"electrons_per_atom": 1.8, "centre_eV": null, "lower_mark_eV": null, "upper_mark_eV": -1.2}, "Y 4d": {"electrons_per_atom": 1.8, "centre_eV": null, "lower_mark_eV": null, "upper_mark_eV": -1.2}, "S 3p": {"electrons_per_atom": 4.9, "centre_eV": -1.8, "lower_mark_eV": -3.1, "upper_mark_eV": -0.7}}, "shares_within_0.3_eV_of_the_valence_band_top_percent": {"S 3p": 97, "Ho 5d": 1, "the rest": 2}, "shares_within_0.3_eV_of_the_conduction_band_bottom_percent": {"Ho 5d": 59, "Y 4d": 21, "S 3p": 10, "the rest": 10}, "shares_of_the_highest_filled_state_percent": {"S 3p": 98, "the rest": 2}, "shares_of_the_lowest_empty_state_percent": {"Ho 5d": 62, "Y 4d": 19, "S 3p": 8, "the rest": 10}}, "ground_state": {"method": "r²SCAN", "program": "our DFT code", "energy_above_hull_meV_per_atom": 0, "magnetic_order_without_4f_moments": "none"}, "notes_on_the_results": {"notes": ["Part of Ho 5d lies far down, among the s bands, which pull its lower mark down to −11.5 eV, and can pull its centre too, which comes out at −3.30 eV, so neither is given as a value.", "Part of Y 4d lies far down, among the s bands, which pull its lower mark down to −11.5 eV, and can pull its centre too, which comes out at −3.17 eV, so neither is given as a value."]}, "run_times": {"this_property": ["Our DFT code, r²SCAN single point with density of states (16 atoms, 4×4×4 k-mesh, 9×9×9 k-mesh for the density of states): 24 s on 16 vCPUs (Intel Xeon)."]}}